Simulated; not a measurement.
{"formula": "Zr6CrTe2", "space_group": "P-62m", "property": "relaxed structure and formation energy", "method": {"name": "r²SCAN", "program": "dft", "known_error": "On magnetic metals in our tests, it missed measured formation enthalpies by 0.08 eV per atom and volumes by 2% on average. Its competing phases and elements may have used any of our builds. Put on one zero, their energies agreed within 0.13 meV per atom in nine of ten, but about one magnetic run in fifty ended in another state."}, "notes": ["A learned potential took the relaxation's first steps, and DFT finished it. No distortion of lower symmetry was looked for, except any that an order of spins or orbitals brings, so the crystal may be unstable against one.", "The values with spin–orbit coupling rest on a further run, with no atom moved and the spins started along c. All the others leave it out.", "The hull is built from a list of measured and predicted phases of these elements, in the same method. Most of those were relaxed by a learned potential and then loosely by DFT, which in a few left the potential's cell as it was.", "In our tests the cohesive energies of 22 transition metals missed by 0.4 eV per atom on average, and a compound carries its elements' errors in proportion.", "The states at the Fermi level are averaged over about 0.1 eV.", "A label such as Zr1 counts that element's sites, in the structure's order.", "Our list of phases has no other structure of this formula, so none was compared.", "r²SCAN can give a metal moments that are too large, or that the real one lacks, and can choose the wrong order.", "r²SCAN puts the magnetic metals Cr, Fe and Co too low in energy beside many of their compounds, so this crystal's energy above the hull may be too high."], "structure": {"cell": {"a": 7.768, "c": 3.755}, "sites": [["Zr", "3f", 0.4065, 0, 0], ["Zr", "3g", 0.7561, 0, 0.5], ["Cr", "1a", 0, 0, 0], ["Te", "2d", "1/3", "2/3", 0.5]], "relaxed_in": "r²SCAN", "before_relaxation": {"source": "a calculated one from the Alexandria database", "space_group": "P-62m", "cell": {"a": 7.858, "c": 3.638}, "sites": [["Zr", "3f", 0.4007, 0, 0], ["Zr", "3g", 0.7569, 0, 0.5], ["Cr", "1a", 0, 0, 0], ["Te", "2d", "1/3", "2/3", 0.5]]}}, "values": {"formation_energy_eV_per_atom": -0.487, "energy_above_hull_meV_per_atom": 25, "cohesive_energy_eV_per_atom": 5.17, "band_gap_eV": 0.0, "states_at_fermi_level_per_eV_per_atom": 0.67, "unenhanced_sommerfeld_coefficient_mJ_per_K2_per_mol_of_atoms": 1.59, "density_g_per_cm3": 7.23, "volume_Å3_per_atom": 21.81, "magnetic_order": "antiferromagnetic", "kind_of_order_is_decided_in_this_method": true, "net_moment_μB_per_formula_unit": 0.0, "formation_energy_with_spin_orbit_eV_per_atom": -0.483, "band_gap_with_spin_orbit_eV": 0.0, "states_at_fermi_level_with_spin_orbit_per_eV_per_atom": 0.67, "dimensions_of_bonding": 3, "is_polar": false, "nearest_neighbours_Å": {"Zr–Cr": 2.67, "Zr–Te": 3.0}, "neighbours": {"Zr1": "4 Te at 3.01 Å, 1 Cr at 3.16 Å and 8 Zr (2 at 3.30, 4 at 3.33 and 2 at 3.76 Å)", "Zr2": "2 Cr at 2.67 Å (89° apart), 2 Te at 3.00 Å and 10 Zr (8 at 3.28 to 3.33 and 2 at 3.76 Å)", "Cr": "9 Zr (6 at 2.67 and 3 at 3.16 Å)", "Te": "9 Zr (3 at 3.00 and 6 at 3.01 Å)"}, "shortest_distances_of_other_pairs_Å": {"Cr–Cr": 3.76}, "lowest_mixture_of_other_formulas": [{"formula": "Zr3Te", "space_group": "I-4", "share_of_atoms": 0.889, "formation_energy_eV_per_atom": -0.577, "structure_is_from": "the Materials Project"}, {"formula": "Cr", "share_of_atoms": 0.111}], "energy_above_that_mixture_meV_per_atom": 25}, "notes_on_the_results": {"notes": ["Through its 4 Te, Zr1 shares edges with 8 Zr, and corners with 16 Zr (Zr–Te–Zr 67 to 141°). Through its 2 Te, Zr2 shares edges with 2 Zr, and corners with 12 Zr (Zr–Te–Zr 67 to 141°). That count leaves out Cr.", "The formation energy is relative to ω-Zr (lower in r²SCAN than its usual form), antiferromagnetic bcc Cr and trigonal Te.", "The relaxed crystal is itself among the listed phases, one built by analogy with a form of Zr₆MnTe₂."]}, "run_times": {"relaxation_and_ground_state": ["The learned potential PET-OMat, first guess at the structure, which DFT may not use (9 atoms): 14 s on 4 vCPUs (AMD EPYC).", "r²SCAN single point, 9 runs (9 atoms): from 11 s (250 k-points, light settings) to 55 s (624 k-points, spin-polarised) on 4 vCPUs (AMD EPYC), summing to 4.2 min.", "r²SCAN single point, 8 runs (spin-polarised): from 15 s (18 atoms, 5×5×5 k-mesh, light settings) to 2.9 min (36 atoms, 144 k-points, light settings) on 16 vCPUs (AMD EPYC), summing to 7.7 min.", "r²SCAN relaxation, 4 runs (spin-polarised): from 25 s (9 atoms, 275 k-points, 7 steps) to 44 s (18 atoms, 120 k-points, 5 steps) on 16 vCPUs (AMD EPYC), summing to 2.4 min.", "r²SCAN relaxation (18 atoms, 120 k-points, spin-polarised, 5 steps): 9.4 min on 16 vCPUs (AMD EPYC).", "r²SCAN single point, 2 runs (18 atoms, 240 k-points, spin-polarised): 3.7 to 4.7 min each on 16 vCPUs (AMD EPYC).", "r²SCAN single point with band energies (18 atoms, 312 k-points, bands at 128 k-points, spin-polarised): 2.0 min on 16 vCPUs (Intel Xeon).", "r²SCAN single point with density of states (18 atoms, 64 k-points, 512-point k-mesh for the density of states, spin-polarised): 1.8 min on 16 vCPUs (Intel Xeon).", "r²SCAN+SOC single point with density of states (18 atoms, 64 k-points, 512-point k-mesh for the density of states): 2.2 min on 16 vCPUs (AMD EPYC).", "Together these used 9.4 vCPU-hours."]}}